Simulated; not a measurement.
{"formula": "V4Ru5Pd", "space_group": "P4/mmm", "property": "magnetic moments under pressure", "method": {"name": "r²SCAN, from cells of slightly less and more volume with the shape and atoms relaxed, at 0 K", "program": "dft", "known_error": "In our tests of r²SCAN on three strongly magnetic metals, the net moment's fall with pressure was within 12% of the measured one in two of them, but three times too small in YFe₂, and in 29 crystals whose d ln m/d ln V was 1 or more, another meta-GGA found no magnetic order in half, and typically differed by a factor of two in the rest."}, "caution": "The crystal's structure or ground state is in some doubt; see the notes after the results.", "structure": {"cell": {"a": 2.989, "c": 15.305}, "sites": [["V", "2g", 0, 0, 0.0993], ["V", "2g", 0, 0, 0.2997], ["Ru", "1c", 0.5, 0.5, 0], ["Ru", "2h", 0.5, 0.5, 0.1946], ["Ru", "2h", 0.5, 0.5, 0.3792], ["Pd", "1b", 0, 0, 0.5]], "relaxed_in": "r²SCAN", "starting_structure": "a calculated one from the Alexandria database"}, "values": {"log_moment_slope_with_log_volume": 5.71, "hydrostatic_bulk_modulus_GPa": 243}, "ground_state": {"method": "r²SCAN", "program": "dft", "energy_above_hull_meV_per_atom": 67, "magnetic_order": "ferromagnetic", "kind_of_order_is_decided_in_this_method": false}, "notes_on_the_results": {"notes": ["With 2% less and more volume (steps of 0.02 in ln V), and the shape and atoms relaxed, in the same magnetic order, the pressure changes by +5.11 and −4.61 GPa, which is a bulk modulus of 243 GPa. Each 1% of volume changes a by 0.30% and c by 0.40%.", "The integral of the spin density's size, which is 0.21 μB per atom, changes by −10.77% when squeezed and by +12.06% when stretched, so d ln m/d ln V is 5.71. The net moment changes by −0.054 and +0.054 μB per formula unit.", "The remaining notes are on the crystal's structure and ground state.", "The magnetic order is undecided, since the lowest states are too close to rank with confidence. DFT often gives a metal weak moments that the real one lacks, so this one's may not be real."]}, "run_times": {"this_property": ["r²SCAN relaxation in a fixed cell, 7 runs (10 atoms, 676 k-points, spin-polarised): from 27 s (2 steps) to 64 s (4 steps) on 16 vCPUs (Intel Xeon), summing to 4.7 min."]}}